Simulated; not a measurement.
{"formula": "YNiP", "space_group": "P-6m2", "property": "electric field gradients and quadrupole couplings", "method": {"name": "r²SCAN", "program": "our DFT code", "known_error": "In our tests on 74 crystals, 83 quadrupole couplings of various elements lay typically 10% from the measured ones, and within 25% four times in five, though small ones can be far off."}, "notes": ["The gradients are for atoms at rest. Vzz is the tensor's principal value of largest size. A coupling is the size of eQVzz/h, for the isotope's tabulated quadrupole moment Q (Stone, IAEA, INDC(NDS)-0833, 2021).", "The gradient at Ni is less sure than the known error says. In our repeats of gradients over 0.3 × 10²¹ V/m² that passed our other checks, our DFT code's and VASP's sizes differed by over a quarter at 17 of 48 sites of Ni and 12 of 44 of Ir, against 4% of all others."], "caution": "Some of these results are doubtful; see the notes after them.", "structure": {"cell": {"a": 3.863, "c": 3.923}, "sites": [["Y", "1a", 0, 0, 0], ["Ni", "1d", "1/3", "2/3", 0.5], ["P", "1f", "2/3", "1/3", 0.5]], "relaxed_in": "r²SCAN", "starting_structure": "a calculated one from the Alexandria database"}, "values": {"sites": {"Y": {"Vzz_1e21_V_per_m2": 0.09, "asymmetry": 0.0}, "Ni": {"Vzz_1e21_V_per_m2": 4.23, "asymmetry": 0.0, "Vzz_axis": "along c", "isotope": "61Ni", "quadrupole_coupling_size_MHz": 16.6, "highest_NQR_line_MHz": 8.28}, "P": {"Vzz_1e21_V_per_m2": -0.53, "asymmetry": 0.0}}}, "ground_state": {"method": "r²SCAN", "program": "our DFT code", "energy_above_hull_meV_per_atom": 0, "magnetic_order": "none"}, "notes_on_the_results": {"notes": ["By Löwdin's projections, Ni's d orbitals hold 8.91 electrons, and dxy + dx²−y² − (dxz + dyz)/2 − dz² is −0.09, with z along the axis of Vzz. These counts move charge from anions to cations, so they compare only between sites with like neighbours, and to about 0.03 electron. A positive imbalance makes Vzz more positive, but uneven p orbitals, which aren't counted, often outweigh it.", "At Y and P, a coarser mesh of k-points may change the gradient by up to a quarter, or by 0.04 × 10²¹ V/m² where it is small."]}, "run_times": {"this_property": ["Our DFT code, r²SCAN single point with electric field gradients (3 atoms, 29×29×29 k-mesh): 40 s on 16 vCPUs (Intel Xeon).", "Our DFT code, r²SCAN single point with electric field gradients (3 atoms, 21×21×21 k-mesh): 35 s on 4 vCPUs (Intel Xeon).", "Our DFT code, r²SCAN single point (3 atoms, 17×17×17 k-mesh): 36 s on 4 vCPUs (Intel Xeon).", "Together these used 15 vCPU-minutes."]}}